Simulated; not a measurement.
{"formula": "C12H8ClN3OS", "space_group": "P-1", "property": "spin–orbit splittings at the band edges", "method": {"name": "r²SCAN with spin–orbit coupling", "program": "dft", "known_error": "In our tests on 11 semiconductors with no atom heavier than tellurium, r²SCAN's split-off energies were typically 5% under the measured ones (in Carrier and Wei, arXiv:cond-mat/0403409), while its gaps are usually too narrow, and its spin splittings have had only one test against measurement (Sakano et al., arXiv:1205.3005)."}, "notes": ["The bands, and so the gap, were made self-consistent with spin–orbit coupling, with no atom moved.", "The crystal has an inversion, which with time reversal keeps every level twofold, so no band's spins are split.", "Coordinates of k are in the reciprocal axes of the conventional cell.", "The remaining notes are on the crystal's structure and ground state.", "In a crystal of molecules, the gap in r²SCAN+rVV10 was typically 35 to 45% narrower than by G₀W₀ in our tests."], "structure": {"cell": {"a": 8.453, "b": 8.546, "c": 9.136, "alpha": 91.46, "beta": 89, "gamma": 116.31}, "sites": [["C", "2i", 0.0007, 0.3089, 0.2654], ["C", "2i", 0.0395, 0.4301, 0.8344], ["C", "2i", 0.086, 0.606, 0.7943], ["C", "2i", 0.1085, 0.8581, 0.1377], ["C", "2i", 0.1228, 0.87, 0.7296], ["C", "2i", 0.2713, 0.7157, 0.2597], ["C", "2i", 0.2757, 0.8822, 0.7867], ["C", "2i", 0.3157, 0.7764, 0.4028], ["C", "2i", 0.3719, 0.6538, 0.1771], ["C", "2i", 0.4375, 0.289, 0.6176], ["C", "2i", 0.4639, 0.7752, 0.4653], ["C", "2i", 0.482, 0.3509, 0.7603], ["H", "2i", 0.1108, 0.1474, 0.9802], ["H", "2i", 0.0993, 0.9754, 0.6896], ["H", "2i", 0.1369, 0.3654, 0.2976], ["H", "2i", 0.2357, 0.8247, 0.4652], ["H", "2i", 0.3343, 0.6064, 0.066], ["H", "2i", 0.4042, 0.9879, 0.8075], ["H", "2i", 0.403, 0.4011, 0.8216], ["H", "2i", 0.5021, 0.8224, 0.5766], ["O", "2i", 0.2557, 0.7228, 0.8269], ["N", "2i", 0.055, 0.2096, 0.9188], ["N", "2i", 0.1182, 0.7141, 0.1949], ["N", "2i", 0.1461, 0.385, 0.9049], ["S", "2i", 0.2652, 0.0643, 0.1374], ["Cl", "2i", 0.2512, 0.2909, 0.5417]], "relaxed_in": "r²SCAN+rVV10", "starting_structure": "a measured one from the Crystallography Open Database"}, "values": {"r²SCAN_gap_without_the_coupling_eV": 2.93, "r²SCAN_gap_with_the_coupling_eV": 2.93, "valence_top_at": "Γ", "conduction_bottom_at": "zone-boundary point k = (0, 0.5, −0.5)", "valence_spin_splitting_meV": 0, "valence_spin_splitting_coefficient_α_eV_Å": 0, "conduction_spin_splitting_meV": 0, "conduction_spin_splitting_coefficient_α_eV_Å": 0}, "ground_state": {"method": "r²SCAN+rVV10", "program": "dft", "energy_above_hull_meV_per_atom": 325, "magnetic_order": "none"}, "notes_on_the_results": {"notes": ["Without the coupling, neither edge is a threefold level that lies clear of the other bands, so no split-off energy is given."]}, "run_times": {"this_property": ["r²SCAN single point, 2 runs (52 atoms): 17 s (3×3×3 k-mesh) and 27 s (80 k-points) on 16 vCPUs (Intel Xeon).", "r²SCAN single point with band energies, 3 runs (52 atoms, 3×3×3 k-mesh): from 23 s (bands at 30 k-points) to 57 s (bands at 106 k-points) on 16 vCPUs (Intel Xeon), summing to 1.9 min.", "r²SCAN+SOC single point with band energies (52 atoms, 3×3×3 k-mesh, with a search for the band edges over many further k-points): 34 s on 16 vCPUs (Intel Xeon).", "Together these used 51 vCPU-minutes."]}}